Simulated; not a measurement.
{"formula": "InSb", "space_group": "F-43m", "property": "point defect", "of": {"defect": "interstitial H"}, "method": {"name": "r²SCAN+rVV10 supercell at one k-point, searched from several starting structures in PBEsol, corrected for its size, and set against HSE06's band edges, with the energies of the states that are stable or nearly so from a larger supercell of 128 atoms", "program": "VASP 6.6.1, with our DFT code for the band edges and the permittivity, and pydefect 0.10.1 for the correction", "known_error": "Hydrogen's levels were 0.07 eV from measured ones on average in eight semiconductors; formation energies were 0.5 eV off for Schottky and Frenkel pairs, nearly all in halides, and a like calculation of neutral oxygen vacancies was 0.8 eV off; those tests had no larger supercell."}, "notes": ["H₂ is taken as no richer than at 1000 K and 1 bar, and all else is at 0 K.", "The remaining notes are on the crystal's structure and ground state.", "With spin–orbit coupling a gap in r²SCAN+rVV10 is usually too narrow, so it needn't be nearer the real one than the gap without."], "caution": "Some of these results are doubtful; see the notes after them.", "values": {"host_band_gap_eV": 0.36, "stable_charges": [1, 0], "transition_levels": [{"charges": "+1/0", "above_valence_band_eV": 0.36, "below_conduction_band_eV": 0.0, "kind": "shallow donor"}], "formation_energy_with_fermi_level_at_valence_band_top_eV": {"+1": 1.45, "0": 1.81, "-1": 2.48}, "formation_energy_with_fermi_level_in_mid_gap_eV": 1.63, "growth_for_these_energies": {"favours_the_defect": "most", "chemical_potentials_from_elements_at_0_K_eV": {"H": -0.71}, "in_equilibrium_with": ["H₂ gas at 1000 K and 1 bar"]}}, "structure": {"cell": {"a": 6.521}, "sites": [["In", "4a", 0, 0, 0], ["Sb", "4c", 0.25, 0.25, 0.25]], "relaxed_in": "r²SCAN+rVV10", "starting_structure": "a measured one from the Crystallography Open Database"}, "ground_state": {"method": "r²SCAN+rVV10", "program": "our DFT code", "energy_above_hull_meV_per_atom": 0, "magnetic_order": "none"}, "notes_on_the_results": {"notes": ["Charges from +1 to −1 were calculated, in a supercell of 54 atoms whose images lie 13.8 Å apart. There, at one mean-value k-point, away from Γ, VASP relaxed twelve defect structures with PBEsol, and then, with r²SCAN+rVV10, the best at each charge that the defect held. A relaxation stops, often at its first step in the second functional, once it is predicted to gain under 4 meV more in the first or 8 meV in the second, and that gain is counted. One that runs out of steps may have up to 50 meV left. The size correction (after Kumagai and Oba) uses a static permittivity of 16.0, from our DFT code's perturbation theory with r²SCAN. That functional gives this crystal a direct gap of only 0.12 eV, so the permittivity is a rough one, from a coarse k-mesh that avoids the points of high symmetry.", "Aligned by the mean electrostatic potential, HSE06's valence-band top lies 0.13 eV below r²SCAN+rVV10's, and its conduction-band bottom 0.13 eV above r²SCAN+rVV10's, whose gap is 0.11 eV with the supercell's settings. Spin–orbit coupling is left out, and may narrow that gap by up to a few tenths of an eV. Unless it is said below, a deep level stays put while those edges move, so its depth changes by that edge's shift.", "With r²SCAN+rVV10, VASP also relaxed the states that are stable or nearly so in a larger supercell, of 128 atoms whose images lie 18.4 Å apart, and corrected them likewise. That changed their energies by +0.04 eV at +1. The results include those changes, while the structures and any other state's energy are the first cell's. Counting from the valence-band top, the first cell alone gave (+1/0) shallow, under 0.01 eV from the conduction-band bottom by a hydrogen-like model.", "The level (+1/0) is shallow: no deeper state of its electron was found by a search that began in PBEsol, and a hydrogen-like model with a calculated band mass of 0.045 free-electron masses binds it by under 0.01 eV. No negative state was found to be stable in the gap (though the crossing (+1/−1) lies only 0.15 eV inside the conduction band).", "At a charge of +1, it has 1 Sb at 1.77 Å and 1 In at 2.05 Å.", "At a charge of −1 it or the atoms near it can rearrange, but the best such structure that was found misses being stable by 0.30 eV where it comes nearest: it has 1 In at 1.84 Å, and one In atom has moved 0.9 Å towards it.", "With so narrow a gap in r²SCAN the bands are far from parabolic, so the band mass is rough, and so is a shallow level's depth. Only the nearest neighbours are listed, so longer bonds may be left out.", "The remaining notes are on the crystal's structure and ground state.", "In r²SCAN+rVV10, a gap as narrow as this crystal's is often half the real one, or less."]}, "run_times": {"this_property": ["Our DFT code, r²SCAN single point, 2 runs (2 atoms): 3 s (8×8×8 k-mesh) and 7 s (5×5×5 k-mesh) on 4 vCPUs (Intel Xeon).", "Our DFT code, r²SCAN single point with band energies, 4 runs (2 atoms, 7×7×7 k-mesh): from 4 s (bands at 4 k-points) to 12 s (bands at 2 k-points) on 4 vCPUs (Intel Xeon), summing to 30 s.", "Our DFT code, HSE06 single point (2 atoms, 6×6×6 k-mesh): 5 s on 16 vCPUs (Intel Xeon).", "Our DFT code, HSE06 single point with band energies, 3 runs (2 atoms, 6×6×6 k-mesh, bands at 2 k-points): 9 to 46 s each on 16 vCPUs (Intel Xeon), summing to 65 s.", "Our DFT code, r²SCAN DFPT permittivity and Born charges with their ground state (2 atoms, 5×5×5 k-mesh): 37 s on 4 vCPUs (Intel Xeon).", "Our DFT code, r²SCAN DFPT Γ-point phonons with their ground state (2 atoms, 5×5×5 k-mesh): 40 s on 4 vCPUs (Intel Xeon).", "pydefect, finite-size charge corrections, 15 runs: 2 to 3 s each on 4 vCPUs (AMD EPYC), summing to 31 s.", "Its runs, timed or not, include those on the perfect crystal, and any on an element, but not those behind its hull of competing phases."]}}